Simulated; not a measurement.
{"what": "The passage of one Ir atom through monolayer 1H-MoS₂ with no defect, at 6% biaxial tension.", "series": ["Metals through monolayer 1H-MoS₂ with no defect, at 6% biaxial tension (the metal changes)", "Ir through monolayer 1H-MoS₂ with no defect, under biaxial tension (the strain changes)"], "method": "Plane-wave PAW DFT in our DFT code, with a smooth cutoff about 570 eV, Gaussian smearing of 0.01 eV, a dipole correction and a search for lower electronic states at each minimum and top. Structures, and every value that names no other method, are from r²SCAN+rVV10 on Γ alone, at its own lattice constant. The values of HSE06+rVV10, rev-vdW-DF2, RPBE are single points at those structures, and not their own minima or saddles. HSE06's rVV10 has our DFT code's own fitted damping. RPBE has no dispersion. Each value under energies includes the change that r²SCAN+rVV10 gave on a Γ-centred 3×3 k-mesh. The periodic cell is neutral, with one guest, and the sheet free-standing, with no substrate, metal film or field. Energies are static, with no zero-point or thermal terms, and with collinear spin and no spin–orbit coupling.", "search": "The learned potential PET-MAD-S 1.6 proposed the structures: it dropped the atom on up to ten spots of each face (or of one, where they're alike) and put it at 16 random places in the sheet, all within 2.5 Å of the cell's middle, and relaxed 12 ways through, of which 2 had their minima relaxed in DFT. The minima and tops given here were then relaxed in r²SCAN+rVV10, with every atom free and the cell fixed, the tops by a climbing elastic band. The atom was also dropped on any of the usual sites that those lacked in r²SCAN+rVV10 itself. The path is the lowest over all those hops, which may be joined through copies by symmetry. Hops that looked far lower than the highest weren't climbed. No path was tried on which the atom stays behind in place of one of the sheet's, so a lower route may exist.", "lab_check": "The barriers are unchecked, as we found no measured one for a metal's passage through a known opening. Against related measurements, mostly on supported sheets or bulk crystals, r²SCAN+rVV10 missed two of our marks. Taking a top under the free atom's energy plus 0.3 eV as passable, it gave 4 of 5 reported outcomes (3 of them inferred with DFT's help), but not the only one that was blocked, Au at bilayer silica. For K on graphene it gave a binding 46% (0.46 eV) stronger, and a height just over 7% lower, than those on graphite, against marks of 25% and 7%. It met our marks on 6 bond lengths in graphene's holes (1.2% off on average; 4 are EXAFS fits of N-doped carbon powders) and on adatoms' sites and magnetism (5 of 6 right, but not Co's site).", "known_errors": "The search can miss a lower path or minimum. A second one, with other random starts and twice the effort, moved 5 of 58 random cases' barriers by over 0.1 eV: one down by 0.4 eV (53%), and four up by 8 to 14%. Another learned potential led DFT to a barrier over 0.1 eV lower in 2 of 27 (by 4 to 5%), and to such a deeper minimum in 1 of 28 (by 7% of its binding). Cells about twice as large moved 10 barriers by 0.05 eV on average (1.5% of their mean, but 45% of the smallest), and their binding energies by up to 7%, though the cases that depend most on the k-mesh weren't among them. In 4 cases VASP, on the same structures, differed by up to 0.02 eV in the barrier (at most 8%) and up to 0.13 eV in the binding energy (29% of that one).", "definitions": "A minimum counts if the guest has pulled none of the sheet's atoms from its place, or else only where no other was found. A landing is the lowest such one that an atom dropped from that side relaxed into, which can lie within the sheet, or at which the proposed paths stopped at over 2.1 Å from the middle on that side, if the way from there has the same top. A barrier is the path's top over that landing, so it leaves out the energy to get away again afterwards. The binding energy is the free atom's and the empty sheet's, less that of the deepest minimum that counts, which needn't lie on the path. A height is over the sheet's middle plane, as that lies about the atom. The solid metal is fcc Ir.", "empty_sheet": {"cell": "Mo27S54", "unstrained_lattice_constant_A": 3.172, "faces_are_alike": true, "widest_straight_channel_radius_to_the_nuclei_A": 1.94, "cell_moment_muB": {"r²SCAN+rVV10": 0.0, "HSE06+rVV10": 0.0, "rev-vdW-DF2": 0.0, "RPBE": 0.0}, "highest_filled_and_lowest_empty_level_from_the_upper_vacuum_eV": {"r²SCAN+rVV10": [-5.82, -5.29], "HSE06+rVV10": [-6.12, -5.25]}}, "free_atom_moment_muB": {"r²SCAN+rVV10": 3.0, "HSE06+rVV10": 3.0, "rev-vdW-DF2": 3.0, "RPBE": 3.0}, "outcome": "A trap lies on the path, out of which the atom has to climb about 1.5 eV in r²SCAN+rVV10, more than the barrier from above. In its deepest minimum the guest has opened a bond of the sheet, and pushed one Mo 1.6 Å from its site. That minimum still counts, as each atom keeps at least half of its bonds.", "energies": {"barrier_from_above_eV": {"r²SCAN+rVV10": 1.02, "HSE06+rVV10": 0.58, "rev-vdW-DF2": 1.09, "RPBE": 1.18}, "binding_energy_eV": {"r²SCAN+rVV10": 5.11, "HSE06+rVV10": 5.74, "rev-vdW-DF2": 5.08, "RPBE": 3.7}, "top_over_the_free_atom_eV": {"r²SCAN+rVV10": -3.61, "HSE06+rVV10": -4.06, "rev-vdW-DF2": -3.67, "RPBE": -2.32}, "top_over_the_deepest_minimum_eV": {"r²SCAN+rVV10": 1.5, "HSE06+rVV10": 1.68, "rev-vdW-DF2": 1.41, "RPBE": 1.38}, "deepest_minimum_over_the_solid_metal_eV": {"r²SCAN+rVV10": 2.48}, "top_over_the_solid_metal_eV": {"r²SCAN+rVV10": 3.97}}, "agreement": {"barrier_from_above": "The 4 functionals span 0.60 eV (59% of r²SCAN+rVV10's value), and agree on the sign.", "binding_energy": "The 4 functionals span 2.04 eV (40% of r²SCAN+rVV10's value), and agree on the sign.", "top_over_the_free_atom": "The 4 functionals span 1.74 eV (48% of r²SCAN+rVV10's value), and agree on the sign."}, "landing_from_above": {"height_A": 1.28, "nearest_neighbours_A": {"Mo": [2.22, 2.82, 2.82], "S": [2.27, 2.27]}, "guest_hirshfeld_moment_muB": 0.18, "guest_bader_charge_e": -0.06, "sheet_bonds_opened": ["Mo–S from 2.45 to 3.38 Å", "Mo–S from 2.45 to 3.38 Å"], "largest_move_of_a_sheet_atom_A": 0.7, "cell_moment_muB": {"r²SCAN+rVV10": 1.0, "HSE06+rVV10": 1.0, "rev-vdW-DF2": 1.0, "RPBE": 1.0}, "highest_filled_and_lowest_empty_level_from_the_upper_vacuum_eV": {"r²SCAN+rVV10": [-5.76, -5.28], "HSE06+rVV10": [-6.1, -5.15]}}, "deepest_minimum": {"height_A": 0.0, "nearest_neighbours_A": {"S": [2.3, 2.3, 2.44, 2.44], "Mo": [2.45, 2.77, 2.77]}, "guest_hirshfeld_moment_muB": 0.07, "guest_bader_charge_e": 0.1, "sheet_bonds_opened": ["Mo–S from 2.45 to 4.10 Å", "Mo–S from 2.45 to 4.10 Å"], "sheet_bonds_made": ["Mo–S from 4.16 to 2.61 Å", "Mo–S from 4.16 to 2.61 Å"], "largest_move_of_a_sheet_atom_A": 1.57, "cell_moment_muB": {"r²SCAN+rVV10": 1.0, "HSE06+rVV10": 1.0, "rev-vdW-DF2": 1.0, "RPBE": 1.0}, "highest_filled_and_lowest_empty_level_from_the_upper_vacuum_eV": {"r²SCAN+rVV10": [-5.73, -5.36], "HSE06+rVV10": [-6.08, -5.32]}}, "top_of_the_path": {"height_A": 0.64, "nearest_neighbours_A": {"S": [2.3, 2.33, 2.34], "Mo": [2.42, 2.69, 2.73]}, "guest_hirshfeld_moment_muB": 0.1, "guest_bader_charge_e": 0.05, "sheet_bonds_opened": ["Mo–S from 2.45 to 4.24 Å", "Mo–S from 2.45 to 3.20 Å"], "largest_move_of_a_sheet_atom_A": 1.18, "cell_moment_muB": {"r²SCAN+rVV10": 1.0, "HSE06+rVV10": 1.0, "rev-vdW-DF2": 1.0, "RPBE": 1.0}, "highest_filled_and_lowest_empty_level_from_the_upper_vacuum_eV": {"r²SCAN+rVV10": [-5.83, -5.52], "HSE06+rVV10": [-6.15, -5.43]}, "energy_of_bending_the_sheet_alone_eV": 4.66}, "path": {"about": "From above to below, in r²SCAN+rVV10, without the finer mesh. Energies count from the landing from above, and the images' include the smearing's entropy.", "steps": [{"minimum_eV": 0.0, "height_A": 1.28, "nearest_neighbours_A": {"Mo": [2.22, 2.82, 2.82], "S": [2.27, 2.27]}}, {"hop": "climbed", "top_eV": 0.98, "images_height_A": [1.27, 0.9, 0.64, 0.18, 0.0], "images_eV": [0.0, 0.76, 0.98, -0.09, -0.48], "images_cell_moment_muB": [1.0, 1.0, 1.0, 1.0, 1.0]}, {"minimum_eV": -0.48, "height_A": 0.0, "nearest_neighbours_A": {"S": [2.3, 2.3, 2.44, 2.44], "Mo": [2.45, 2.77, 2.77]}}, {"hop": "a copy of another by symmetry", "top_eV": 0.98, "images_height_A": [-0.0, -0.18, -0.64, -0.9, -1.27], "images_eV": [-0.48, -0.09, 0.98, 0.76, 0.0], "images_cell_moment_muB": [1.0, 1.0, 1.0, 1.0, 1.0]}, {"minimum_eV": 0.0, "height_A": -1.28, "nearest_neighbours_A": {"Mo": [2.22, 2.82, 2.82], "S": [2.27, 2.27]}}], "higher_paths_tops_eV": [1.06, 1.28]}, "structures": {"about": "Cartesian positions in Å, from r²SCAN+rVV10, of the guest and of 24 of the sheet's atoms about its way.", "cell": [[15.132, 8.737, 0.0], [-15.132, 8.737, 0.0], [0.0, 0.0, 17.0]], "empty": ["Mo 0.00 1.94 0.00", "S 1.68 0.97 1.50", "S 1.68 0.97 -1.50", "Mo -3.36 -3.88 0.00", "S -1.68 -4.85 1.50", "S -1.68 -4.85 -1.50", "Mo 0.00 -3.88 0.00", "S 1.68 -4.85 1.50", "S 1.68 -4.85 -1.50", "Mo -1.68 -0.97 0.00", "S 0.00 -1.94 1.50", "S 0.00 -1.94 -1.50", "Mo 3.36 -3.88 0.00", "Mo 1.68 -0.97 0.00", "S 3.36 -1.94 1.50", "S 3.36 -1.94 -1.50", "Mo -5.04 -0.97 0.00", "S -3.36 -1.94 1.50", "S -3.36 -1.94 -1.50", "S -5.04 0.97 1.50", "S -5.04 0.97 -1.50", "Mo -3.36 1.94 0.00", "S -1.68 0.97 1.50", "S -1.68 0.97 -1.50"], "landing_from_above": ["Ir -0.57 -0.33 1.40", "Mo -0.02 2.16 0.19", "S 1.74 1.00 1.65", "S 1.63 0.94 -1.30", "Mo -3.43 -3.94 -0.08", "S -1.73 -4.88 1.48", "S -1.65 -4.87 -1.51", "Mo 0.05 -3.97 0.07", "S 1.77 -4.96 1.51", "S 1.71 -4.87 -1.49", "Mo -1.90 -1.10 -0.21", "S 0.50 -2.29 1.85", "S 0.06 -2.01 -1.37", "Mo 3.44 -3.93 0.01", "Mo 1.86 -1.09 0.19", "S 3.58 -2.04 1.57", "S 3.41 -1.97 -1.47", "Mo -5.13 -1.00 -0.08", "S -3.48 -2.01 1.36", "S -3.60 -2.08 -1.70", "S -5.09 0.94 1.48", "S -5.04 1.00 -1.51", "Mo -3.41 2.03 0.07", "S -1.73 1.58 1.85", "S -1.71 1.06 -1.37"], "deepest_minimum": ["Ir -1.55 -2.05 0.00", "Mo -0.02 2.14 0.00", "S 1.60 0.92 1.47", "S 1.60 0.92 -1.47", "Mo -3.46 -4.06 0.00", "S -1.64 -4.97 1.48", "S -1.64 -4.97 -1.48", "Mo 0.25 -4.15 0.00", "S 1.87 -5.02 1.54", "S 1.87 -5.02 -1.54", "Mo -2.95 -0.04 0.00", "S 0.19 -2.23 1.50", "S 0.19 -2.23 -1.50", "Mo 3.47 -3.99 0.00", "Mo 1.75 -1.10 0.00", "S 3.42 -2.03 1.50", "S 3.42 -2.03 -1.50", "Mo -5.27 -1.18 0.00", "S -3.47 -2.10 1.51", "S -3.47 -2.10 -1.51", "S -4.89 0.93 1.45", "S -4.89 0.93 -1.45", "Mo -3.35 2.49 0.00", "S -1.78 1.38 1.53", "S -1.78 1.38 -1.53"], "top_of_the_path": ["Ir -1.53 -2.26 0.70", "Mo -0.01 2.10 -0.03", "S 1.64 0.98 1.51", "S 1.65 0.90 -1.43", "Mo -3.54 -3.98 0.01", "S -1.60 -4.82 1.56", "S -1.61 -4.88 -1.42", "Mo 0.33 -4.12 0.11", "S 1.94 -5.05 1.57", "S 1.86 -4.97 -1.52", "Mo -2.64 -0.36 -0.33", "S 0.50 -2.26 1.79", "S -0.01 -2.04 -1.06", "Mo 3.50 -3.98 0.01", "Mo 1.89 -1.07 0.13", "S 3.57 -2.03 1.56", "S 3.45 -2.01 -1.46", "Mo -5.29 -1.08 -0.04", "S -3.70 -2.04 1.53", "S -3.75 -2.11 -1.63", "S -5.03 0.99 1.42", "S -4.94 0.96 -1.51", "Mo -3.37 2.28 -0.05", "S -1.74 1.20 1.37", "S -1.71 1.36 -1.68"]}, "run_times": ["relaxation with r²SCAN+rVV10 in our DFT code (3 atoms): 6 s on 8 vCPUs (AMD EPYC).", "starting structures, relaxed by the learned potential PET-MAD-S 1.6 (81 atoms): 42 s on 4 vCPUs (AMD EPYC).", "r²SCAN+rVV10 relaxations in our DFT code, with searches for lower electronic states, 11 runs (81 to 82 atoms): 99 to 5,279 s each on 16 vCPUs (AMD EPYC, Intel Xeon).", "a search for resting places and paths, by the learned potential PET-MAD-S 1.6 (82 atoms): 1,317 s on 8 vCPUs (Intel Xeon).", "r²SCAN+rVV10 climbing elastic band in our DFT code, with a search for lower electronic states at its top, 6 runs (82 atoms): 993 to 3,817 s each on 16 vCPUs (AMD EPYC, Intel Xeon).", "single points in our DFT code, with searches for lower electronic states, by r²SCAN+rVV10, rev-vdW-DF2, RPBE, 5 runs (1 to 82 atoms): 139 to 3,885 s each on 16 vCPUs (AMD EPYC, Intel Xeon, Intel Xeon 6975P-C).", "HSE06+rVV10 single point in our DFT code, started from r²SCAN+rVV10's, with searches for lower electronic states, 3 runs (82 atoms): 62 to 89 s each on one H100.", "single points in our DFT code, with searches for lower electronic states, by r²SCAN+rVV10 (81 atoms): 2,043 s on 16 vCPUs (Intel Xeon).", "HSE06+rVV10 single point in our DFT code, started from r²SCAN+rVV10's, with searches for lower electronic states, 2 runs (1 to 81 atoms): 32 to 47 s each on one H200.", "r²SCAN+rVV10 relaxation of the solid metal in our DFT code (1 atoms): 9 s on 8 vCPUs (AMD EPYC)."]}